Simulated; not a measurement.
{"formula": "K2SnI4", "space_group": "Cmmm", "property": "refractive index and optical absorption", "method": {"name": "r²SCAN+rVV10 by independent particles, moved to HSE06's gap, without excitons, local fields, phonons or spin–orbit coupling", "program": "dft", "known_error": "In our tests on 54 crystals with direct gaps over 1.2 eV, it missed the refractive index measured below the gap by 3% on average, while Abbe numbers were about a quarter too high, and absorption near the edge was often only half the measured."}, "notes": ["If p, d or f levels of I form a band edge, spin–orbit coupling mixes them, which can brighten a weak or forbidden transition, though not one that parity forbids, and can shrink the spread between polarisations.", "The onsets share the error of HSE06's gap. In our tests on 31 oxides and halides of Zn, Cd, Ga, In, Ge, Sn or Sb, HSE06's gap was nearly always narrower than the measured one, by 0.55 eV on average.", "If this is a halide perovskite, its gap with the coupling is far too narrow: in our tests by 0.5 eV with germanium, and in static cubic cells by 1.1 to 2.1 with tin and 1.5 with lead.", "Coordinates of k are in the reciprocal axes of the conventional cell.", "The remaining notes are on the crystal's structure and ground state.", "The gap of a halide in r²SCAN+rVV10 is typically 25 to 35% too narrow, by our tests.", "With spin–orbit coupling a gap in r²SCAN+rVV10 is usually too narrow, so it needn't be nearer the real one than the gap without."], "caution": "Some of these results are doubtful; see the notes after them.", "values": {"refractive_index_at_long_wavelengths": 2.01, "electronic_permittivity": 4.03, "refractive_index_at_589_nm": 2.13, "refractive_index_at_589_nm_by_polarisation": {"along a": 2.09, "along b": 2.12, "along c": 2.18}, "birefringence_at_long_wavelengths": 0.065, "birefringence_at_589_nm": 0.088, "abbe_number": 11, "onset_of_direct_absorption_at_1_per_μm_eV": 3.34, "onset_above_band_gap_eV": 0.24, "onset_of_direct_absorption_at_10_per_μm_eV": 3.73, "direct_absorption_at_589_nm_per_μm": 0, "efficiency_of_an_ideal_solar_cell_0.5_μm_thick_by_direct_absorption_percent": 1.8}, "structure": {"cell": {"a": 10.074, "b": 13.812, "c": 4.685}, "sites": [["K", "4e", 0.25, 0.25, 0], ["Sn", "2c", 0.5, 0, 0.5], ["I", "4g", 0.2803, 0, 0], ["I", "4j", 0, 0.2684, 0.5]], "relaxed_in": "r²SCAN+rVV10", "starting_structure": "a calculated one from the Alexandria database"}, "ground_state": {"method": "r²SCAN+rVV10", "program": "dft", "energy_above_hull_meV_per_atom": 23, "magnetic_order": "none"}, "notes_on_the_results": {"notes": ["Every transition is moved up by 0.42 eV, which makes the least direct gap 3.34 eV, as in HSE06. The band gap in HSE06 is 3.10 eV, and without phonons nothing is absorbed between the two.", "The transition across r²SCAN+rVV10's least direct gap, at the zone-boundary point k = (0.5, 0.5, 0), is weak: its Kane energy 2|p|²/m is 0.85 eV, as a mean over polarisations (2.1 along a, 0.50 along b and 0.00 along c). The first transition at that point whose mean Kane energy is 1 eV or more lies 0.93 eV higher.", "Some polarisation reaches 1 per μm at 3.34 eV, and at 3.67 eV all of them do, a spread of 0.32 eV. By axis, it is first reached at 3.34 eV along a, 3.35 eV along b and 3.67 eV along c.", "Up to 10 eV, the mean ε₂, smoothed by 0.1 eV, has peaks of 7.0 at 4.3 eV, 8.2 at 5.2 eV, 4.5 at 8.1 eV and 3.9 at 9.2 eV.", "Sunlight (AM1.5G) offers 1.4 mA/cm² above the band gap of 3.10 eV, of which a film 500 nm thick on a mirror, with no reflection at its front, absorbs 0.7 by direct transitions. With only the radiative loss of a perfect absorber with that gap, a film's efficiency would be 1.8%.", "Spin–orbit coupling, which is left out, narrows the least direct gap by 0.17 eV, and may move the onsets by as much."]}, "run_times": {"this_property": ["HSE06 single point with band energies (7 atoms, 45 k-points, bands at 7 k-points): 35 s on 16 vCPUs (Intel Xeon).", "r²SCAN+rVV10 single point with independent-particle optics (7 atoms, 54 k-points, 104 bands, k·p interpolation between the k-points): 65 s on 4 vCPUs (Intel Xeon).", "r²SCAN+rVV10 single point with independent-particle optics (7 atoms, 54 k-points, 1 k-point for the optics, 21 empty bands): 28 s on 4 vCPUs (Intel Xeon).", "Together these used 16 vCPU-minutes."]}}